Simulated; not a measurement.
{"formula": "Mg(NH3)2Cl2", "space_group": "Imma", "property": "spin–orbit splittings at the band edges", "method": {"name": "r²SCAN with spin–orbit coupling", "program": "dft", "known_error": "In our tests on 11 semiconductors with no atom heavier than tellurium, r²SCAN's split-off energies were typically 5% under the measured ones (in Carrier and Wei, arXiv:cond-mat/0403409), while its gaps are usually too narrow, and its spin splittings have had only one test against measurement (Sakano et al., arXiv:1205.3005)."}, "notes": ["The bands, and so the gap, were made self-consistent with spin–orbit coupling, with no atom moved.", "The crystal has an inversion, which with time reversal keeps every level twofold, so no band's spins are split.", "The remaining notes are on the crystal's structure and ground state.", "The gap in r²SCAN+rVV10 is typically 20 to 30% too narrow, by our tests."], "caution": "The crystal's structure or ground state is in some doubt; see the notes after the results.", "values": {"r²SCAN_gap_without_the_coupling_eV": 5.61, "r²SCAN_gap_with_the_coupling_eV": 5.6, "valence_top_at": "Γ", "conduction_bottom_at": "Γ", "valence_spin_splitting_meV": 0, "valence_spin_splitting_coefficient_α_eV_Å": 0, "conduction_spin_splitting_meV": 0, "conduction_spin_splitting_coefficient_α_eV_Å": 0}, "structure": {"cell": {"a": 7.427, "b": 8.054, "c": 8.089}, "sites": [["Mg", "4e", 0, 0.25, 0.2452], ["N", "8h", 0, 0.0158, 0.7642], ["H", "8h", 0, 0.0728, 0.6518], ["H", "16j", 0.1083, 0.0618, 0.8267], ["Cl", "8i", 0.2423, 0.25, 0.4657]], "relaxed_in": "r²SCAN+rVV10", "starting_structure": "a calculated one from the Materials Project"}, "ground_state": {"method": "r²SCAN+rVV10", "program": "dft", "energy_above_hull_meV_per_atom": 0, "magnetic_order": "none"}, "notes_on_the_results": {"notes": ["Without the coupling, neither edge is a threefold level that lies clear of the other bands, so no split-off energy is given.", "The remaining notes are on the crystal's structure and ground state.", "Learned potentials relaxed some other structures of this formula and put them higher, and DFT didn't calculate them, so one may still be lower."]}, "run_times": {"this_property": ["r²SCAN single point (22 atoms, 45 k-points): 7 s on 4 vCPUs (AMD EPYC).", "r²SCAN single point (22 atoms, 192 k-points): 6 s on 16 vCPUs (AMD EPYC).", "r²SCAN single point with band energies (22 atoms, 45 k-points, bands at 51 k-points): 7 s on 16 vCPUs (AMD EPYC).", "r²SCAN single point with band energies (22 atoms, 45 k-points, bands at 4 k-points): 7 s on 4 vCPUs (AMD EPYC).", "r²SCAN+SOC single point with band energies (22 atoms, 45 k-points, with a search for the band edges over many further k-points): 16 s on 16 vCPUs (AMD EPYC).", "Together these used 8.7 vCPU-minutes."]}}